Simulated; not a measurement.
{"series": "Ni(CH3N(CH3)CH2CHN(CH3)CH3)Cl2* → NiCl2* + CH3N(CH3)CH2CHN(CH3)CH3*, on the clean faces of conductors", "what_changes": "the face", "about": "These values are gathered from the members' own records, and the series may have further members that aren't given here. A pair of members is compared in the methods that have both. The methods disagree on it if two put it in opposite orders, each by more than any stated margin, and it's otherwise too close to tell if one is within that margin. Signs are counted likewise. A percentage is null where the mean size is within the margin. Agreement between methods doesn't show that they're right.", "quantities": [{"quantity": "the reaction's energy, in eV", "methods_and_checks": ["Plane-wave PAW DFT. rev-vdW-DF2 made the structures and vibrations, from starts that learned potentials proposed, and r²SCAN+rVV10, optB88-vdW and RPBE are single points on those structures. optB88-vdW is close kin to rev-vdW-DF2, so their agreement shows little, and RPBE has no dispersion, so it binds large fragments too weakly. A star marks what is adsorbed. Each fragment is alone in its cell on a clean face, where a film that grows is crowded and rough. Energies are electronic, with no zero-point energy unless they say so. Against 9 binding energies of H, O and small molecules on Ru, Rh and Ir, derived from measurements, the mean absolute error was 0.33 eV (29% of the mean size) in rev-vdW-DF2, 0.49 (43%) in r²SCAN+rVV10, 0.33 (29%) in optB88-vdW and 0.29 (25%) in RPBE. In rev-vdW-DF2, all of them were too strong. RPBE's error is mostly that of NH₃ and two alkanes, which it binds too weakly or not at all. In rev-vdW-DF2, 7 differences between them of over 0.2 eV (0.61 on average) were 25% off, and 100% had the right sign. So rev-vdW-DF2 missed our pass mark (0.2 eV and 25%, with differences under 50% off and 85% right in sign). Trends between faces are barely tested. No measured case had a halogen, a precursor or a large ligand, or was on Mo or a compound. In all 26 whole reactions that were checked against tabulated enthalpies (of metal halides, carbonyls and RuO₄), all four methods put the way from the gaseous precursor to the film too far uphill, by a mean 1.6 to 1.9 eV a molecule (47% to 57% of the mean size). Their spread doesn't show this error, and how it's shared among the steps is unknown."], "members": [{"member": "Ni(111)", "rev-vdW-DF2": 0.06, "r²SCAN+rVV10": 0.18, "optB88-vdW": 0.08, "RPBE": 0.14}, {"member": "NiAl(100)", "rev-vdW-DF2": -0.33, "r²SCAN+rVV10": -0.33, "optB88-vdW": -0.28, "RPBE": -0.39}, {"member": "NiAl(110)", "rev-vdW-DF2": -0.13, "r²SCAN+rVV10": -0.15, "optB88-vdW": -0.04, "RPBE": -0.24}, {"member": "NiSi(010)", "rev-vdW-DF2": -0.99, "r²SCAN+rVV10": -1.09, "optB88-vdW": -0.84, "RPBE": -1.0}, {"member": "NiSi₂(111)", "rev-vdW-DF2": -1.52, "r²SCAN+rVV10": -1.07, "optB88-vdW": -1.44, "RPBE": -1.53}, {"member": "δ-Ni₂Si(100)", "rev-vdW-DF2": -0.41, "r²SCAN+rVV10": -0.45, "optB88-vdW": -0.36, "RPBE": -0.65}], "agreement": {"margin": 0.05, "all methods but RPBE": {"on_each_member's_sign": {"agree": 5, "disagree": 0, "too_close_to_tell": 1}, "on_each_pair's_order": {"agree": 14, "disagree": 0, "too_close_to_tell": 1}}, "all methods": {"on_each_member's_sign": {"agree": 5, "disagree": 0, "too_close_to_tell": 1}, "on_each_pair's_order": {"agree": 14, "disagree": 0, "too_close_to_tell": 1}}, "r²SCAN+rVV10 against rev-vdW-DF2": {"on_each_member's_sign": {"agree": 6, "disagree": 0}, "on_each_pair's_order": {"agree": 14, "disagree": 0, "too_close_to_tell": 1}, "mean_difference": 0.0683, "mean_absolute_difference_as_percent_of_the_mean_size": 21.2, "mean_absolute_difference_in_changes_between_members_as_percent_of_their_mean_size": 30.8}, "optB88-vdW against rev-vdW-DF2": {"on_each_member's_sign": {"agree": 5, "disagree": 0, "too_close_to_tell": 1}, "on_each_pair's_order": {"agree": 15, "disagree": 0}, "mean_difference": 0.0733, "mean_absolute_difference_as_percent_of_the_mean_size": 12.8, "mean_absolute_difference_in_changes_between_members_as_percent_of_their_mean_size": 7.6}, "RPBE against rev-vdW-DF2": {"on_each_member's_sign": {"agree": 6, "disagree": 0}, "on_each_pair's_order": {"agree": 15, "disagree": 0}, "mean_difference": -0.0583, "mean_absolute_difference_as_percent_of_the_mean_size": 14.8, "mean_absolute_difference_in_changes_between_members_as_percent_of_their_mean_size": 18.5}}}, {"quantity": "the barrier, as the rise from the reactants to the highest of them, the top and the products, in eV", "methods_and_checks": ["Plane-wave PAW DFT. rev-vdW-DF2 made the structures and vibrations, from starts that learned potentials proposed, and r²SCAN+rVV10, optB88-vdW and RPBE are single points on those structures. optB88-vdW is close kin to rev-vdW-DF2, so their agreement shows little, and RPBE has no dispersion, so it binds large fragments too weakly. A star marks what is adsorbed. Each fragment is alone in its cell on a clean face, where a film that grows is crowded and rough. Energies are electronic, with no zero-point energy unless they say so. Against 15 barriers of small molecules on Ru, Rh, Ir and NiAl, derived from measurements (three are those of functionals that match molecular beams, one of them RPBE), the mean absolute error was 0.41 eV (46% of the mean size) in rev-vdW-DF2, 0.50 (55%) in r²SCAN+rVV10, 0.35 (39%) in optB88-vdW and 0.16 (18%) in RPBE. On average rev-vdW-DF2 put the 7 from the gas 0.56 eV (77%) too low, the 5 splittings on the surface 0.29 eV (31%) too low and the 3 recombinations 0.28 eV (22%) too high. In rev-vdW-DF2, 29 differences between them of over 0.2 eV (0.87 on average) were 58% off, and 86% had the right sign. So rev-vdW-DF2 missed our pass mark (0.2 eV and 25%, with differences under 50% off and 85% right in sign). RPBE met it. Trends between faces are barely tested. No measured case had a halogen, a precursor or a large ligand, or was on Mo or a silicide. In all 26 whole reactions that were checked against tabulated enthalpies (of metal halides, carbonyls and RuO₄), all four methods put the way from the gaseous precursor to the film too far uphill, by a mean 1.6 to 1.9 eV a molecule (47% to 57% of the mean size). Their spread doesn't show this error, and how it's shared among the steps is unknown."], "members": [{"member": "Ni(111)", "rev-vdW-DF2": 0.97, "r²SCAN+rVV10": 1.04, "optB88-vdW": 0.99, "RPBE": 1.07}, {"member": "NiAl(100)", "note": "The Ni–N distance is already 2.35 Å in the minimum before this saddle, which is past what counts as a bond. On a rigid slab the saddle has no imaginary mode, so its lowest one is left out of the rates.", "r²SCAN+rVV10": 0.29, "optB88-vdW": 0.24, "RPBE": 0.08}, {"member": "NiAl(110)", "rev-vdW-DF2": 0.36, "r²SCAN+rVV10": 0.52, "optB88-vdW": 0.33, "RPBE": 0.09}, {"member": "NiSi(010)", "note": "Further bonds part past its top. ", "rev-vdW-DF2": 0.13, "r²SCAN+rVV10": 0.17, "optB88-vdW": 0.14, "RPBE": 0.02}, {"member": "NiSi₂(111)", "note": "On the lowest proposed path DFT couldn't converge this step's saddle, so the barrier is only an estimate, which may be too high or too low. ", "rev-vdW-DF2": 0.01, "r²SCAN+rVV10": 0.0, "optB88-vdW": 0.01, "RPBE": 0.0}, {"member": "δ-Ni₂Si(100)", "rev-vdW-DF2": 0.08, "r²SCAN+rVV10": 0.17, "optB88-vdW": 0.04, "RPBE": 0.0}]}]}